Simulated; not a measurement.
{"material": "amorphous SiO₂/largely crystalline HfO₂ with an oxide layer of 50% Ba and 50% Yb", "family": "dipole layers between amorphous silica and largely crystalline hafnia", "design": {"dopant": "Ba", "codopant": "Yb", "share": 50}, "added_cations_1e14_per_cm2": {"Ba": 3.63, "Yb": 3.63}, "method": "Learned potentials made this structure. NEP89 quenched the two films, and PET-MAD relaxed them, and then, with every mass set to 25 u, melted the middle of the stack at 5000 K, held it at 3200 K for 4.5 ps, cooled it to 1400 K in 9 ps and then to 100 K, and relaxed it. r²SCAN in VASP at 420 eV (PAW, Γ point, dipole correction) then relaxed it for up to 12 steps, towards 0.12 eV/Å. Atoms tagged 0 stayed where the potentials put them, and those tagged 2 moved as one body. A threshold shift is the vacuum step of a blank, which is the same stack with a layer of HfO₂, less this stack's. The learned potential is poor for open 4f shells, so it melted Lu in place of Yb, and only the DFT relaxation tells the two apart. There Yb is trivalent, with its 4f electrons held in the core, so their levels are left out of the gap. Our DFT code has no PAW file of Eu, Gd or Yb with 4f in the core, so VASP calculated these cells. The undoped ones are our DFT code's.", "check_against_measurements": "This method missed its check: for six elements, differences between mean shifts were 0.32 V off, where 0.25 was allowed and predicting no change gives 0.44. That supports a large change's direction, and not its size. The other quantities are unchecked. No measured shift was compared for Ba. No measured shift was compared for Yb.", "limits": "There is no silicon channel, gate metal or fixed charge, and the layer was put at the interface by hand. The potentials have no explicit long-range electrostatics. PET-MAD's energies favour large dipoles more than r²SCAN's do, so it probably exaggerates differences between layers. The slab's free faces can set its gap. The melt's height is fixed by an assumed volume for each oxide, which the added thickness mostly repeats.", "note": "This is one small glass. Its step scatters from glass to glass by 0.6 to 1.2 V, depending on the layer, so only the mean of many is a prediction. A state's shares are of its weight inside VASP's PAW spheres, and another division would give other shares.", "zero_of_the_shifts": "The blank only adds HfO₂ to HfO₂, which should shift nothing, yet its vacuum step lies 0.26 ± 0.05 V from that of the stack with no layer, for an unknown cause. So the zero of these shifts is unsure by about that much, and those from the blank were mostly more negative than the measured ones.", "threshold_shift_of_all_cells_V": {"mean": -0.922, "standard_error": 0.08, "cells": 127, "mean_from_the_stack_with_no_layer": -0.654}, "r2SCAN": {"vacuum_step_hafnia_less_silica_eV": -1.308, "slab_gap_eV": 3.911, "highest_filled_state_shares": {"O": 0.93, "Si": 0.0, "Hf": 0.05, "Yb": 0.01, "Ba": 0.01}, "lowest_empty_state_shares": {"O": 0.16, "Si": 0.0, "Hf": 0.84, "Yb": 0.0, "Ba": 0.0}, "threshold_shift_V": -0.514, "largest_force_left_eV_per_angstrom": 0.16, "dopants": {"Ba": {"effective_coordination_number": 6.25, "oxygen_bond_angstrom": 2.764, "share_of_its_oxygens_on_Si": 0.43, "share_of_its_oxygens_on_Hf": 0.52}, "Yb": {"effective_coordination_number": 5.11, "oxygen_bond_angstrom": 2.185, "share_of_its_oxygens_on_Si": 0.67, "share_of_its_oxygens_on_Hf": 0.28}}, "Si_O_Si_bridges": 43, "oxygens_on_one_Si": 10, "O_O_bonds": 0}, "structure_from_the_learned_potentials": {"cell_angstrom": [10.5, 10.5, 29.0], "elements": "O O Si O O O O O O Si Si Si Si O O Si O Si O O O Si Si O O Si O O Si O O O O Si O Si Si O O Si O O O O O O O O Si O O O Si O O O O Si Si Si Si O Si Si O O O O O Si O O Hf O O Hf O Hf Hf O O O Hf Hf O O Hf O Hf O Hf O O O Hf O Hf O O O O O Hf O O O O O O O O O O O O O O O O Hf O O Hf Hf O O O Hf O O Hf Hf O O O Hf O O Hf Hf O Hf Hf Hf Yb O Yb O Ba Ba O O O Yb Ba O O O O Yb O Ba", "tags": "110010010100100011101110111010101001111001101001011001010110000100111010212121212121211122222212111112212222111211112111111211222211222212212122111111111111111111", "positions_angstrom": [[10.243, 8.108, 12.139], [2.89, 6.975, 10.639], [0.344, 5.976, 6.028], [9.718, 9.804, 5.216], [5.021, 2.474, 10.325], [4.152, 6.838, 7.714], [7.251, 0.693, 5.1], [5.926, 3.672, 12.566], [0.529, 8.757, 7.335], [7.111, 10.404, 11.17], [0.458, 9.596, 8.707], [3.5, 6.407, 6.287], [4.014, 5.777, 10.851], [6.832, 5.11, 6.578], [0.654, 3.058, 7.759], [5.507, 4.121, 6.446], [6.986, 10.369, 9.561], [9.209, 8.543, 11.01], [7.772, 5.65, 8.926], [6.113, 8.684, 7.72], [2.875, 2.264, 8.803], [4.156, 3.222, 9.169], [7.263, 6.098, 10.385], [4.323, 5.068, 5.831], [7.933, 7.525, 10.79], [2.951, 8.6, 10.496], [2.504, 2.142, 12.214], [5.189, 3.599, 7.954], [1.246, 2.05, 8.863], [5.562, 2.706, 5.574], [5.618, 6.18, 10.551], [8.28, 10.356, 7.304], [7.094, 1.484, 11.604], [6.818, 10.139, 7.987], [4.544, 0.043, 5.184], [0.896, 2.302, 11.995], [3.43, 1.766, 13.477], [4.205, 8.577, 14.158], [9.713, 8.993, 9.538], [5.759, 1.071, 5.737], [3.595, 9.379, 7.335], [3.729, 5.403, 12.376], [6.428, 5.962, 13.477], [9.48, 6.137, 6.957], [0.434, 3.7, 12.666], [8.721, 3.647, 7.308], [3.735, 7.748, 5.325], [1.744, 9.212, 9.64], [0.486, 8.895, 5.701], [0.698, 2.25, 10.376], [6.054, 9.483, 11.902], [1.92, 6.02, 6.505], [4.563, 8.34, 8.139], [8.073, 3.821, 13.95], [1.916, 9.595, 5.256], [3.601, 4.604, 9.81], [0.292, 7.362, 5.131], [2.91, 9.358, 13.565], [5.709, 2.279, 11.757], [8.717, 0.44, 5.832], [3.476, 9.358, 5.706], [0.119, 4.393, 5.549], [10.071, 3.192, 6.543], [7.212, 4.668, 12.899], [9.642, 1.796, 5.831], [0.574, 0.648, 8.331], [2.964, 9.323, 11.934], [4.348, 8.761, 9.678], [4.883, 1.405, 12.839], [8.234, 5.179, 7.445], [8.608, 9.939, 11.646], [5.866, 0.78, 7.334], [6.563, 5.902, 22.373], [5.114, 1.437, 18.019], [4.814, 7.016, 22.082], [8.141, 8.018, 16.066], [6.562, 4.529, 23.845], [6.359, 5.551, 17.443], [1.316, 3.238, 23.473], [5.275, 8.959, 18.772], [3.065, 4.529, 23.844], [6.244, 3.727, 19.375], [8.315, 8.489, 23.469], [1.246, 2.738, 20.213], [1.317, 9.744, 21.886], [2.83, 0.906, 20.265], [9.859, 5.358, 17.099], [8.145, 4.339, 17.706], [3.063, 5.902, 22.37], [3.064, 9.779, 23.845], [10.064, 0.656, 22.369], [10.064, 4.532, 23.846], [3.065, 2.088, 23.9], [6.565, 7.338, 23.898], [8.533, 7.71, 19.834], [1.316, 4.493, 21.889], [6.532, 10.423, 18.529], [9.878, 9.106, 16.081], [10.232, 3.561, 19.278], [0.833, 0.313, 17.848], [2.993, 5.85, 15.241], [8.313, 4.494, 21.89], [8.315, 3.238, 23.472], [8.122, 1.591, 18.103], [10.064, 2.09, 23.897], [3.064, 7.338, 23.895], [4.814, 1.767, 22.082], [10.064, 7.341, 23.897], [10.483, 1.028, 20.283], [0.115, 1.193, 12.925], [6.351, 7.03, 16.099], [8.313, 9.743, 21.885], [6.421, 1.062, 20.268], [0.04, 8.519, 19.744], [9.352, 6.419, 15.569], [9.946, 6.16, 20.293], [8.314, 7.018, 22.081], [2.971, 3.302, 19.424], [8.372, 6.905, 17.991], [4.828, 2.36, 19.729], [0.207, 3.946, 16.002], [6.617, 6.824, 20.223], [9.442, 0.205, 17.165], [6.564, 0.653, 22.372], [7.983, 8.71, 14.187], [8.292, 9.494, 18.982], [10.064, 9.782, 23.838], [1.316, 8.488, 23.469], [4.814, 9.74, 21.888], [1.316, 1.77, 22.082], [8.202, 3.112, 19.293], [1.361, 10.076, 19.6], [4.815, 4.491, 21.887], [6.565, 2.088, 23.898], [6.565, 9.779, 23.844], [4.815, 8.486, 23.471], [3.05, 6.147, 20.349], [8.314, 1.769, 22.081], [3.064, 0.653, 22.373], [1.281, 6.886, 19.682], [1.314, 7.018, 22.08], [4.68, 7.399, 19.81], [10.063, 5.904, 22.373], [4.815, 3.237, 23.471], [6.141, 8.109, 13.416], [1.087, 6.119, 17.875], [9.885, 2.885, 14.374], [7.875, 5.028, 11.464], [3.194, 7.971, 16.536], [1.179, 6.156, 13.286], [2.623, 8.444, 19.26], [9.282, 1.132, 15.41], [7.298, 9.969, 16.667], [4.546, 4.942, 14.277], [2.715, 3.924, 16.896], [1.52, 8.772, 14.143], [2.949, 0.389, 14.17], [4.662, 6.222, 18.234], [3.648, 2.925, 14.562], [9.99, 9.7, 13.819], [5.561, 4.293, 16.201], [6.473, 1.926, 15.59]]}, "structure_after_r2SCAN": {"cell_angstrom": [10.5, 10.5, 29.0], "elements": "O O Si O O O O O O Si Si Si Si O O Si O Si O O O Si Si O O Si O O Si O O O O Si O Si Si O O Si O O O O O O O O Si O O O Si O O O O Si Si Si Si O Si Si O O O O O Si O O Hf O O Hf O Hf Hf O O O Hf Hf O O Hf O Hf O Hf O O O Hf O Hf O O O O O Hf O O O O O O O O O O O O O O O O Hf O O Hf Hf O O O Hf O O Hf Hf O O O Hf O O Hf Hf O Hf Hf Hf Yb O Yb O Ba Ba O O O Yb Ba O O O O Yb O Ba", "tags": "110010010100100011101110111010101001111001101001011001010110000100111010212121212121211122222212111112212222111211112111111211222211222212212122111111111111111111", "positions_angstrom": [[10.252, 8.083, 12.083], [2.897, 6.975, 10.573], [0.344, 5.976, 6.028], [9.718, 9.804, 5.216], [5.033, 2.433, 10.284], [4.152, 6.838, 7.714], [7.251, 0.693, 5.1], [5.909, 3.664, 12.502], [0.529, 8.757, 7.335], [7.12, 10.405, 11.163], [0.458, 9.596, 8.707], [3.5, 6.407, 6.287], [4.016, 5.778, 10.803], [6.832, 5.11, 6.578], [0.654, 3.058, 7.759], [5.507, 4.121, 6.446], [6.998, 10.36, 9.557], [9.198, 8.529, 10.981], [7.779, 5.65, 8.917], [6.113, 8.684, 7.72], [2.878, 2.245, 8.777], [4.156, 3.198, 9.155], [7.259, 6.093, 10.37], [4.323, 5.068, 5.831], [7.913, 7.527, 10.766], [2.95, 8.602, 10.471], [2.514, 2.127, 12.133], [5.189, 3.599, 7.954], [1.251, 2.046, 8.848], [5.562, 2.706, 5.574], [5.617, 6.186, 10.51], [8.28, 10.356, 7.304], [7.117, 1.488, 11.586], [6.818, 10.139, 7.987], [4.544, 0.043, 5.184], [0.9, 2.279, 11.954], [3.419, 1.768, 13.413], [4.178, 8.597, 14.126], [9.7, 8.995, 9.514], [5.759, 1.071, 5.737], [3.595, 9.379, 7.335], [3.742, 5.438, 12.333], [6.428, 5.925, 13.433], [9.48, 6.137, 6.957], [0.436, 3.66, 12.662], [8.721, 3.647, 7.308], [3.735, 7.748, 5.325], [1.739, 9.213, 9.629], [0.486, 8.895, 5.701], [0.68, 2.273, 10.343], [6.048, 9.512, 11.907], [1.92, 6.02, 6.505], [4.563, 8.34, 8.139], [8.057, 3.761, 13.897], [1.916, 9.595, 5.256], [3.597, 4.579, 9.794], [0.292, 7.362, 5.131], [2.883, 9.373, 13.534], [5.714, 2.257, 11.719], [8.717, 0.44, 5.832], [3.476, 9.358, 5.706], [0.119, 4.393, 5.549], [10.071, 3.192, 6.543], [7.208, 4.632, 12.858], [9.642, 1.796, 5.831], [0.574, 0.648, 8.331], [2.945, 9.319, 11.908], [4.354, 8.779, 9.672], [4.88, 1.391, 12.8], [8.234, 5.179, 7.445], [8.612, 9.922, 11.638], [5.866, 0.78, 7.334], [6.351, 5.748, 22.167], [4.955, 1.287, 17.828], [4.602, 6.862, 21.876], [8.116, 7.86, 15.925], [6.349, 4.375, 23.639], [6.254, 5.58, 17.337], [1.103, 3.085, 23.267], [5.071, 8.805, 18.539], [2.852, 4.376, 23.638], [6.072, 3.475, 19.348], [8.102, 8.335, 23.263], [1.058, 2.576, 20.012], [1.104, 9.59, 21.68], [2.63, 0.737, 20.09], [9.718, 5.164, 17.061], [7.945, 4.244, 17.657], [2.85, 5.748, 22.165], [2.851, 9.625, 23.639], [9.852, 0.502, 22.163], [9.852, 4.378, 23.64], [2.852, 1.935, 23.694], [6.352, 7.185, 23.692], [8.342, 7.593, 19.674], [1.103, 4.339, 21.683], [6.341, 10.258, 18.316], [9.792, 8.996, 16.012], [10.064, 3.438, 19.104], [0.657, 0.24, 17.718], [2.934, 5.836, 15.13], [8.1, 4.34, 21.684], [8.102, 3.084, 23.267], [7.94, 1.471, 17.979], [9.852, 1.937, 23.691], [2.851, 7.184, 23.69], [4.602, 1.613, 21.877], [9.852, 7.188, 23.691], [10.264, 0.876, 20.112], [0.137, 1.142, 12.859], [6.253, 7.0, 15.956], [8.1, 9.589, 21.679], [6.168, 0.788, 20.095], [-0.17, 8.395, 19.559], [9.271, 6.241, 15.518], [9.751, 6.031, 20.106], [8.101, 6.864, 21.876], [2.797, 3.117, 19.281], [8.2, 6.783, 17.853], [4.636, 2.134, 19.566], [0.093, 3.763, 16.016], [6.408, 6.68, 20.011], [9.253, 0.113, 17.019], [6.351, 0.499, 22.167], [7.999, 8.552, 14.062], [8.08, 9.354, 18.836], [9.851, 9.628, 23.633], [1.103, 8.335, 23.263], [4.601, 9.586, 21.682], [1.103, 1.616, 21.876], [8.013, 2.984, 19.184], [1.149, 9.933, 19.428], [4.603, 4.337, 21.681], [6.352, 1.935, 23.693], [6.352, 9.626, 23.638], [4.602, 8.332, 23.266], [2.851, 6.014, 20.158], [8.101, 1.616, 21.876], [2.851, 0.499, 22.167], [1.088, 6.778, 19.536], [1.101, 6.865, 21.875], [4.467, 7.28, 19.63], [9.851, 5.75, 22.167], [4.603, 3.084, 23.265], [6.097, 8.06, 13.356], [0.929, 5.987, 17.758], [9.854, 2.785, 14.305], [7.886, 5.017, 11.433], [3.05, 7.955, 16.43], [1.183, 6.136, 13.161], [2.434, 8.325, 19.132], [9.19, 0.996, 15.251], [7.214, 9.86, 16.499], [4.529, 4.94, 14.232], [2.66, 3.95, 16.815], [1.492, 8.781, 14.107], [2.916, 0.408, 14.121], [4.48, 6.114, 18.059], [3.629, 2.944, 14.48], [9.955, 9.656, 13.767], [5.515, 4.274, 16.118], [6.376, 1.908, 15.5]]}, "run_times": ["melt and quench of 2 cells with the learned potential PET-MAD, 64 runs (162 atoms): 2,030 to 5,521 s each on 4 vCPUs (AMD EPYC, Intel Xeon).", "r²SCAN relaxation in VASP, 128 runs (162 atoms): 865 to 6,816 s each on 16 vCPUs (AMD EPYC, Intel Xeon).", "HSE06 single point in VASP, 4 runs (162 atoms): 1,138 to 2,024 s each on 16 vCPUs (AMD EPYC, Intel Xeon)."]}